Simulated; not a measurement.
{"series": "Rh(cyclo[CCH2CH2CHCHCH2CH2CH])(Cp)* (Cp is cyclopentadienyl, C5H5), on the clean faces of conductors", "what_changes": "the face", "about": "These values are gathered from the members' own records, and the series may have further members that aren't given here. A pair of members is compared in the methods that have both. The methods disagree on it if two put it in opposite orders, each by more than any stated margin, and it's otherwise too close to tell if one is within that margin. Signs are counted likewise. A percentage is null where the mean size is within the margin. Agreement between methods doesn't show that they're right.", "quantities": [{"quantity": "the energy of Rh(solid) + 13 CH4(g) → Rh(cyclo[CCH2CH2CHCHCH2CH2CH])(Cp)* + 18 H2(g), in eV", "methods_and_checks": ["Plane-wave PAW DFT. rev-vdW-DF2 made the structures and vibrations, from starts that learned potentials proposed, and r²SCAN+rVV10, optB88-vdW and RPBE are single points on those structures. optB88-vdW is close kin to rev-vdW-DF2, so their agreement shows little, and RPBE has no dispersion, so it binds large fragments too weakly. A star marks what is adsorbed. Each fragment is alone in its cell on a clean face, where a film that grows is crowded and rough. Energies are electronic, with no zero-point energy unless they say so. Against 9 binding energies of H, O and small molecules on Ru, Rh and Ir, derived from measurements, the mean absolute error was 0.33 eV (29% of the mean size) in rev-vdW-DF2, 0.49 (43%) in r²SCAN+rVV10, 0.33 (29%) in optB88-vdW and 0.29 (25%) in RPBE. In rev-vdW-DF2, all of them were too strong. RPBE's error is mostly that of NH₃ and two alkanes, which it binds too weakly or not at all. In rev-vdW-DF2, 7 differences between them of over 0.2 eV (0.61 on average) were 25% off, and 100% had the right sign. So rev-vdW-DF2 missed our pass mark (0.2 eV and 25%, with differences under 50% off and 85% right in sign). Trends between faces are barely tested. No measured case had a halogen, a precursor or a large ligand, or was on Mo or a compound. In all 26 whole reactions that were checked against tabulated enthalpies (of metal halides, carbonyls and RuO₄), all four methods put the way from the gaseous precursor to the film too far uphill, by a mean 1.6 to 1.9 eV a molecule (47% to 57% of the mean size). Their spread doesn't show this error, and how it's shared among the steps is unknown."], "members": [{"member": "Rh(100)", "note": "It has a ring that lies on the slab, and holds its Rh by only one carbon, so it's well on the way to splitting.", "rev-vdW-DF2": 10.42, "r²SCAN+rVV10": 11.45, "optB88-vdW": 10.52, "RPBE": 15.26}, {"member": "Rh(211)", "note": "It has a ring that lies on the slab, and holds its Rh by only one carbon, so it's well on the way to splitting. In DFT 2 of its 6 starts didn't stay whole, and the lowest of those became Rh(cyclo[CCH2CH2CHCHCH2CH2CH])* + (Cp)*, so this minimum may be a high and short-lived one, whose energy is no guide to how strongly the face binds it.", "rev-vdW-DF2": 9.77, "r²SCAN+rVV10": 10.84, "optB88-vdW": 9.87, "RPBE": 14.64}], "agreement": {"margin": 0.05, "all methods but RPBE": {"on_each_member's_sign": {"agree": 2, "disagree": 0}, "on_each_pair's_order": {"agree": 1, "disagree": 0}}, "all methods": {"on_each_member's_sign": {"agree": 2, "disagree": 0}, "on_each_pair's_order": {"agree": 1, "disagree": 0}}, "r²SCAN+rVV10 against rev-vdW-DF2": {"on_each_member's_sign": {"agree": 2, "disagree": 0}, "on_each_pair's_order": {"agree": 1, "disagree": 0}, "mean_difference": 1.05, "mean_absolute_difference_as_percent_of_the_mean_size": 10.4, "mean_absolute_difference_in_changes_between_members_as_percent_of_their_mean_size": 6.2}, "optB88-vdW against rev-vdW-DF2": {"on_each_member's_sign": {"agree": 2, "disagree": 0}, "on_each_pair's_order": {"agree": 1, "disagree": 0}, "mean_difference": 0.1, "mean_absolute_difference_as_percent_of_the_mean_size": 1.0, "mean_absolute_difference_in_changes_between_members_as_percent_of_their_mean_size": 0.0}, "RPBE against rev-vdW-DF2": {"on_each_member's_sign": {"agree": 2, "disagree": 0}, "on_each_pair's_order": {"agree": 1, "disagree": 0}, "mean_difference": 4.86, "mean_absolute_difference_as_percent_of_the_mean_size": 48.1, "mean_absolute_difference_in_changes_between_members_as_percent_of_their_mean_size": 4.6}}}]}